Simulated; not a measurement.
{"formula": "KTl2Cl4", "space_group": "C2/m", "property": "refractive index and optical absorption", "method": {"name": "r²SCAN+rVV10 by independent particles, moved to HSE06's gap, without excitons, local fields, phonons or spin–orbit coupling", "program": "dft", "known_error": "In our tests on 54 crystals with direct gaps over 1.2 eV, it missed the refractive index measured below the gap by 3% on average, while Abbe numbers were about a quarter too high, and absorption near the edge was often only half the measured."}, "notes": ["If p, d or f levels of Tl form a band edge, spin–orbit coupling mixes them, which can brighten a weak or forbidden transition, though not one that parity forbids, and can shrink the spread between polarisations.", "The onsets share the error of HSE06's gap. In our tests on 150 semiconductors to which it gave 1 to 4 eV, HSE06 missed the measured gap by 0.3 eV on average, and was up to about 1 eV too narrow in ionic ones.", "Coordinates of k are in the reciprocal axes of the conventional cell.", "The remaining notes are on the crystal's structure and ground state.", "The gap of a halide in r²SCAN+rVV10 is typically 25 to 35% too narrow, by our tests."], "values": {"refractive_index_at_long_wavelengths": 1.86, "electronic_permittivity": 3.45, "refractive_index_at_589_nm": 1.92, "refractive_index_at_589_nm_by_polarisation": {"at 6° from a": 1.91, "along b": 1.91, "nearly perpendicular to the ab plane": 1.95}, "birefringence_at_long_wavelengths": 0.038, "birefringence_at_589_nm": 0.046, "abbe_number": null, "onset_of_direct_absorption_at_1_per_μm_eV": 2.86, "onset_above_band_gap_eV": 0.47, "onset_of_direct_absorption_at_10_per_μm_eV": 4.59, "direct_absorption_at_589_nm_per_μm": 0, "efficiency_of_an_ideal_solar_cell_0.5_μm_thick_by_direct_absorption_percent": 5.8}, "structure": {"cell": {"a": 12.322, "b": 9.885, "c": 9.467, "beta": 129.09}, "sites": [["K", "4i", 0.3649, 0, 0.5786], ["Tl", "2a", 0, 0, 0], ["Tl", "2c", 0, 0, 0.5], ["Tl", "4e", 0.25, 0.25, 0], ["Cl", "4i", 0.2602, 0, 0.7945], ["Cl", "4i", 0.3192, 0, 0.2341], ["Cl", "8j", 0.0631, 0.1769, 0.3531]], "relaxed_in": "r²SCAN+rVV10", "starting_structure": "a calculated one from the Alexandria database"}, "ground_state": {"method": "r²SCAN+rVV10", "program": "dft", "energy_above_hull_meV_per_atom": 67, "magnetic_order": "none"}, "notes_on_the_results": {"notes": ["Every transition is moved up by 0.67 eV, which makes the least direct gap 2.55 eV, as in HSE06. The band gap in HSE06 is 2.39 eV, and without phonons nothing is absorbed between the two.", "The transition across r²SCAN+rVV10's least direct gap, at a point near k = (0.19, 0, −0.4), is weak: its Kane energy 2|p|²/m is 0.01 eV, as a mean over polarisations. The first transition at that point whose mean Kane energy is 1 eV or more lies 2.90 eV higher.", "Direct absorption that is under 1 per μm, but can still matter in a thick piece, begins at the least direct gap of 2.55 eV.", "Some polarisation reaches 1 per μm at 2.57 eV, and each has done so by 3.01 eV. But they don't all reach it at once until 3.75 eV.", "Up to 10 eV, the mean ε₂, smoothed by 0.1 eV, has 5 peaks, of which the lowest in energy and the most prominent are 0.24 at 3.0 eV, 5.7 at 5.8 eV, 4.4 at 7.2 eV and 4.0 at 8.1 eV.", "The mean index rises by 0.0737 from 656 to 486 nm, for an Abbe number of 12.5, which doesn't count, since the crystal absorbs at or near those wavelengths.", "Sunlight (AM1.5G) offers 7.6 mA/cm² above the band gap of 2.39 eV, of which a film 500 nm thick on a mirror, with no reflection at its front, absorbs 3.0 by direct transitions. With only the radiative loss of a perfect absorber with that gap, a film's efficiency would be 5.8%."]}, "run_times": {"this_property": ["HSE06 single point with band energies (14 atoms, 3×3×3 k-mesh, bands at 7 k-points): 50 s on 16 vCPUs (Intel Xeon).", "r²SCAN+rVV10 single point with independent-particle optics (14 atoms, 36 k-points, 18-point k-mesh for the optics, 141 bands, k·p interpolation between the k-points): 2.0 min on 4 vCPUs (Intel Xeon).", "r²SCAN+rVV10 single point with independent-particle optics (14 atoms, 36 k-points, 1 k-point for the optics, 28 empty bands): 65 s on 4 vCPUs (Intel Xeon).", "Together these used 26 vCPU-minutes."]}}